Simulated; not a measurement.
{"material": "amorphous Si₅₈Al₃₃Sr₉ oxide", "nominal_atomic_percent": {"Al": 12.02, "O": 63.57, "Si": 21.13, "Sr": 3.28}, "how_its_cells_were_made": "The learned potential PET-MAD-S 1.6 cooled 6 melts of about 99 atoms (starting temperature 3900 to 4400 K) at 86 to 97 K/ps, with its pressure corrected to DFT's, to 45% of their starting temperature, and then to 300 K in a few ps. VASP, in r²SCAN+rVV10 without spin, then relaxed each glass's atoms and volume at 0 K. Springs kept the hot anions from pairing. So fast a quench leaves more disorder than a real glass has, and the composition may really crystallise or unmix.", "cell": "Number 5 of 6. One cell's values scatter about the glass's.", "atoms_in_the_cell": {"Al": 12, "O": 63, "Si": 21, "Sr": 3}, "structure": {"method": "A learned potential's quench, last relaxed in r²SCAN+rVV10 by our DFT code.", "cubic_cell_side_angstrom": 10.856, "positions_angstrom": {"Al": [[3.77, 1.71, 5.02], [6.11, 5.66, 7.73], [0.65, 6.43, 1.03], [4.52, 6.94, 4.06], [3.25, 3.84, 7.69], [2.05, 7.66, 9.6], [9.3, 8.51, 7.95], [3.1, 10.6, 8.83], [9.57, 0.59, 0.53], [4.75, 9.02, 0.21], [1.59, 1.41, 6.7], [9.82, 2.54, 4.96]], "O": [[10.47, 4.02, 4.12], [4.79, 7.64, 7.2], [1.36, 10.81, 2.88], [4.57, 9.39, 9.23], [8.3, 8.52, 9.4], [6.57, 6.53, 9.16], [7.84, 0.65, 0.73], [3.95, 10.8, 3.89], [10.24, 5.24, 1.45], [7.52, 4.78, 1.79], [2.11, 0.63, 5.24], [5.45, 2.09, 5.17], [4.34, 5.23, 7.45], [8.37, 6.79, 0.45], [3.49, 6.73, 2.69], [7.65, 8.44, 5.15], [8.71, 9.96, 7.12], [1.93, 9.52, 9.69], [5.25, 4.05, 2.94], [1.36, 0.46, 8.14], [6.63, 6.12, 6.13], [2.15, 5.4, 1.03], [6.65, 1.57, 7.41], [8.81, 6.18, 4.54], [2.45, 7.11, 7.99], [10.21, 1.14, 4.02], [0.09, 8.92, 8.09], [5.82, 1.68, 2.24], [5.05, 8.58, 4.34], [8.17, 2.62, 5.44], [3.11, 2.37, 6.63], [0.62, 7.1, 10.32], [3.51, 3.6, 9.35], [8.72, 4.38, 10.35], [5.02, 5.6, 0.92], [4.11, 9.23, 1.85], [6.36, 8.27, 0.31], [10.24, 10.72, 9.94], [6.82, 4.11, 8.0], [5.47, 10.73, 0.28], [6.25, 9.65, 7.16], [8.9, 7.13, 7.02], [0.58, 7.6, 2.33], [6.43, 10.14, 2.67], [8.32, 2.16, 9.2], [3.46, 7.5, 10.83], [3.44, 6.44, 5.37], [3.34, 2.44, 3.44], [0.47, 6.63, 4.75], [0.17, 2.47, 6.4], [6.11, 6.48, 3.24], [3.63, 10.21, 7.16], [5.8, 2.34, 9.8], [10.15, 2.27, 0.31], [10.11, 4.89, 6.46], [10.58, 3.47, 8.78], [1.68, 4.46, 7.35], [9.84, 10.42, 1.89], [3.45, 1.07, 9.8], [7.24, 0.2, 5.2], [3.88, 2.76, 0.92], [2.07, 8.8, 4.37], [10.43, 9.21, 4.09]], "Si": [[7.34, 7.46, 10.17], [4.92, 9.62, 3.16], [6.88, 1.71, 5.76], [6.41, 0.41, 1.44], [0.53, 10.13, 9.0], [6.85, 2.69, 8.6], [3.54, 6.3, 1.16], [4.18, 2.43, 10.19], [0.21, 3.92, 7.31], [10.22, 5.44, 4.92], [7.95, 6.91, 5.77], [0.72, 7.98, 3.87], [2.37, 10.37, 4.08], [4.78, 9.18, 7.59], [8.74, 5.26, 0.84], [3.55, 6.62, 6.94], [10.61, 10.64, 3.26], [7.49, 9.77, 6.1], [9.49, 3.06, 9.89], [6.01, 5.26, 2.2], [4.58, 2.7, 2.41]], "Sr": [[7.16, 10.66, 9.29], [1.18, 3.34, 2.04], [8.03, 8.2, 2.64]]}}, "density": {"method": "The volume that VASP's r²SCAN+rVV10 gave after the learned potential's quench.", "known_error": "It was 4% from the measured density (root mean square) in 45 oxide glasses and dense films.", "g_per_cm3": 2.83}, "thermal_conductivity": {"method": "Calculated by the harmonic theory of Allen and Feldman, in r²SCAN+rVV10 without spin, by our plane-wave PAW DFT code. That relaxed the cell's atoms again at its volume, to 0.003 eV/Å, and found its force constants by perturbation theory, at 500 eV and Γ. They were interpolated to 4×4×4 wavevectors, with the long-ranged forces of the Born charges. A mode's diffusivity sums its couplings to the others by the heat flux, and we gave that sum's delta function a Gaussian's standard deviation of 1.5 meV, which is four spacings of the lower half of the modes. The modes have Bose–Einstein statistics, and the structure is frozen at every temperature. Anharmonicity, the long free paths of sound waves, any electrons' heat and a film's interfaces are left out.", "known_error": "It usually reads low, and it failed its check on films. For about 55 bulk oxide glasses at room temperature, it gave a median 0.8 of the measured value, and 0.65 to 1.1 for eight in ten. About a quarter of those were measured as diffusivities, which we multiplied by our own heat capacities. For 19 oxide and nitride films the median was 0.8 too, but that range was 0.5 to 1.6, and it predicted the changes between one laboratory's films no better than assuming none. In–Zn and In–Ga–Zn oxides read 0.45 to 0.75, and no oxide of Hf or Zr could be checked. Other temperatures are nearly unchecked, and the cold values can be much lower still, as Si₃N₄'s was at 100 K.", "at_300_k_w_per_m_k": 0.948, "along_x_y_and_z_at_300_k_w_per_m_k": [0.959, 0.969, 0.916], "by_temperature_w_per_m_k": {"100 K": 0.443, "150 K": 0.637, "200 K": 0.774, "250 K": 0.874, "300 K": 0.948, "400 K": 1.05, "500 K": 1.11, "600 K": 1.15}}, "dielectric_response": {"method": "Perturbation theory in r²SCAN+rVV10 by our DFT code, on a shifted 2×2×2 mesh, with the ions' part from the harmonic modes at Γ. One soft mode can dominate that part in a cell.", "known_error": "These weren't themselves checked against measurements. In 356 oxide cells both constants were a median 2% above those of a method in VASP, whose static constant erred by about 25% against measured oxides. That one was 1.6 to 1.8 times too high for five of nine films with much La or Zr, and only 0.4 to 0.6 of the four highest measured constants, those of Nb₂O₅, SrTa₂O₆, LaLuO₃ and a bismuth borate.", "electronic_dielectric_constant": 2.48, "static_dielectric_constant": 6.13, "mean_born_charges_e": {"Al": 2.74, "O": -1.69, "Si": 3.15, "Sr": 2.48}}, "run_times": ["r²SCAN+rVV10 relaxation, perturbation theory with a field and Allen–Feldman sums in our DFT code (99 atoms): 414 s on 16 vCPUs (AMD EPYC)."]}